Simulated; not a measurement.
{"formula": "Mg2Rh5AlB2", "space_group": "P4/mbm", "property": "Seebeck coefficient against doping and temperature", "of": {"carriers": "electrons"}, "method": {"name": "Boltzmann equation at a constant relaxation time, on HSE06's bands with spin–orbit coupling, as our own script fitted them to its levels and r²SCAN's", "program": "The DFT code and BoltzTraP2 26.3.1", "known_error": "In our tests on five undoped semimetals at 300 K, it had the wrong sign in two, and missed the measured coefficients by 8 to 79 μV/K, while it gave another, Fe₂VAl, a false gap of about 1 eV. In later tests with the DFT code on ScAs and WSi₂, whose bands overlap by over 1 eV, it had the right signs, and missed their small coefficients by up to 7 μV/K. Our only test on a doped crystal whose bands overlap by over 0.1 eV in r²SCAN was Cu₃SbSe₄, which is really a semiconductor, and there it missed measured coefficients by up to 370 μV/K."}, "notes": ["Each mass is that of one parabolic band with as many electrons and the same conductivity or Seebeck coefficient. Those are of the electrons alone, and count the undoped crystal's own among them. The Seebeck mass is null where no such band was found.", "The values without an axis are for grains of all orientations side by side.", "While one sign of carrier conducts, the coefficient depends on how the relaxation time changes with energy, and not on its length. The second set of values has scattering in proportion to the density of states, which in doped crystals missed measurements by more, nearly always falling short, and sometimes had the wrong sign. Among undoped semimetals it had the measured sign in CoSi, NbP, NbAs, TaAs and ScAs, but on r²SCAN's bands not in Fe₂VAl.", "Doping only moves the Fermi level in the static crystal's bands, which is crude at 10²¹ per cm³. Phonon drag and polarons are left out, and whether the crystal can be so doped or so heated isn't calculated."], "caution": "Some of these results are doubtful; see the notes after them.", "values": {"seebeck_coefficient_microvolt_per_K": null}, "structure": {"cell": {"a": 9.324, "c": 2.907}, "sites": [["Mg", "4g", 0.1762, 0.6762, 0], ["Rh", "2c", 0, 0.5, 0.5], ["Rh", "8j", 0.0708, 0.2149, 0.5], ["Al", "2a", 0, 0, 0], ["B", "4g", 0.3739, 0.8739, 0]], "relaxed_in": "r²SCAN", "starting_structure": "a calculated one from the Materials Cloud three-dimensional crystals database, as copied in the data set Massive Atomic Diversity"}, "ground_state": {"method": "r²SCAN", "program": "dft", "energy_above_hull_meV_per_atom": 0, "magnetic_order": "none"}, "notes_on_the_results": {"notes": ["The fit to HSE06's levels misses by more than our check allows. The interpolation misses further points by about 19 meV, which is more than our check allows. So the figures are only a guide, and aren't counted as this crystal's values.", "The bands are r²SCAN's, corrected by a fit to HSE06's own levels at 63 k-points. Near the edges the fit misses a point that is left out of it by about 52 meV, on average.", "The bands have an overlap of 2.01 eV, against an overlap of 1.40 eV in r²SCAN with spin–orbit coupling. A narrow gap or an overlap can change much with the method, and these results with it.", "Within 0.3 eV of their bottom, the conduction bands have minima at a point near k = (0.23, 0.23, 0.03) (one valley). Here k is in the reciprocal axes of the conventional cell. Near the valence band's top the fit misses one of HSE06's own levels by 30 meV. Near the conduction band's bottom the fit misses one of HSE06's own levels by 120 meV, so a valley there may be only the fit's, and the electrons' masses and coefficients may be well off. Valleys with a barrier of under 15 meV between them count as one.", "BoltzTraP2 interpolated the bands from 652 k-points that symmetry leaves distinct, and misses further points in and around the overlap by about 20 meV.", "If the real crystal has a gap, even HSE06 may leave it too narrow or closed, since the structure was relaxed without one, which can move the bonds that set it.", "The undoped crystal's own electrons and holes change the coefficient by 10 μV/K or more up to 10²¹ per cm³ at 300 K, up to 10²¹ at 600 K and up to 10²¹ at 900 K, and the second set's often at heavier doping and lower temperature too. Those values, of which some even have their sign reversed, hang on the overlap, and on giving electrons and holes the same relaxation time.", "The undoped values hang on the overlap, and the coefficient above all on the assumption that electrons and holes have the same relaxation time.", "No doping that was calculated gives the coefficient the carriers' own sign, so they have no power factor."]}, "run_times": {"this_property": ["r²SCAN+SOC single point with band energies, 18 runs (20 atoms, 224 k-points): from 28 s (bands at 12 k-points) to 88 s (bands at 62 k-points) on 16 vCPUs (AMD EPYC), summing to 14 min.", "Gaussian-process model of a hybrid's correction to the bands, 5 runs: 1 to 2 s each on 4 vCPUs (AMD EPYC), summing to 9 s.", "HSE06+SOC single point with band energies, 9 runs (20 atoms, 20 k-points, bands at 6 k-points, light settings): 55 to 86 s each on 32 vCPUs (AMD EPYC), summing to 11 min.", "BoltzTraP2, band interpolation and Boltzmann transport (20 atoms, 34 bands, 652 irreducible k-points): 22 s on 4 vCPUs (AMD EPYC).", "BoltzTraP2, band interpolation and search for valleys (20 atoms, 34 bands, 652 irreducible k-points): 12 s on 4 vCPUs (AMD EPYC).", "Together these used 10 vCPU-hours."]}}